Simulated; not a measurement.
{"formula": "K3AgU2S6", "space_group": "C2/m", "property": "band gap", "method": {"name": "HSE06, without phonons or spin–orbit coupling", "program": "dft", "known_error": "We have no test on such magnets, and in our tests on four magnetic dioxides of actinides HSE06 missed the measured gap by 0.3 eV on average."}, "notes": ["The least direct gap is taken within one spin.", "HSE06's band edges were sought on its k-mesh, at points where the ground state's bands lie at or near their edges, and where its own levels pointed to a narrower gap. So a place that symmetry doesn't fix is usually taken from those bands, and is only rough.", "HSE06 with spin–orbit coupling isn't set up here for magnets.", "Spin–orbit coupling, which is left out, splits a partly filled f shell, and may change this gap markedly.", "Coordinates of k are in the reciprocal axes of the conventional cell.", "The remaining notes are on the crystal's structure and ground state.", "A partly filled 5f shell has several states in r²SCAN, and a calculation can end in one that is up to 0.1 eV per atom above the lowest, with another gap and another ranking of the magnetic orders.", "The ground state's moments on uranium are the spins alone, without the orbital moments that spin–orbit coupling brings. The real moments on uranium, and their order, may be quite different, or they may vanish.", "r²SCAN puts the filled 5f levels of uranium too high and the empty ones too low, which can close a gap, and then makes its magnetic order unreliable.", "The ground state's two gaps alone don't show whether spin–orbit coupling has inverted the bands.", "r²SCAN+rVV10 can give a metal moments that are too large, or that the real one lacks, and can choose the wrong order."], "caution": "Some of these results are doubtful; see the notes after them.", "structure": {"cell": {"a": 6.979, "b": 12.091, "c": 7.614, "beta": 107.53}, "sites": [["K", "2a", 0, 0, 0], ["K", "4g", 0, 0.3433, 0], ["Ag", "2d", 0, 0.5, 0.5], ["U", "4h", 0, 0.1675, 0.5], ["S", "4i", 0.2169, 0, 0.7026], ["S", "8j", 0.246, 0.3229, 0.7082]], "relaxed_in": "r²SCAN+rVV10", "starting_structure": "a calculated one from the Alexandria database"}, "values": {"band_gap_eV": 2.21, "gap_type": "indirect", "valence_top_at": "zone-boundary point k = (0, 0, 0.5)", "conduction_bottom_at": "near k = (0, 0.5, 0)", "least_direct_gap_eV": 2.26, "least_direct_gap_at": "zone-boundary point k = (0, 0, 0.5)", "band_gap_with_spin_orbit_eV": null}, "ground_state": {"method": "r²SCAN+rVV10", "program": "dft", "energy_above_hull_meV_per_atom": 23, "band_gap_eV": 0.0, "band_gap_with_spin_orbit_eV": 0.11, "magnetic_order": "ferromagnetic", "kind_of_order_is_decided_in_this_method": false}, "notes_on_the_results": {"notes": ["Both edges belong to the majority spin.", "HSE06's state is the lower of two that were found with the d or f orbitals filled differently, by 50 meV per atom.", "The structure was relaxed as a metal's, since r²SCAN+rVV10 leaves it no gap.", "The remaining notes are on the crystal's structure and ground state.", "The magnetic order is undecided, since the lowest states are too close to rank with confidence.", "The ground state's bands, in r²SCAN+rVV10, touch or overlap only slightly, and that functional can close a real gap."]}, "run_times": {"this_property": ["HSE06 single point with band energies (12 atoms, 4×4×4 k-mesh, bands at 4 k-points, spin-polarised): 7.0 min on 16 vCPUs (Intel Xeon).", "HSE06 single point with band energies (12 atoms, 4×4×4 k-mesh, bands at 4 k-points, spin-polarised): 8.9 min on 32 vCPUs (Intel Xeon).", "PBEsol+U single point, 2 runs (12 atoms, 12 k-points, spin-polarised): 21 to 74 s each on 4 vCPUs (Intel Xeon).", "PBEsol+U search for the lowest filling of the orbitals (12 atoms, 12 k-points, spin-polarised, light settings): 2.6 min on 4 vCPUs (Intel Xeon).", "Together these used 6.9 vCPU-hours."]}}